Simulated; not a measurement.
{"fragment": "CH3N(CH)CH2", "formula": "C3H6N", "face": "IrAl(110)", "about": "Part of a network of reactions for the thermal atomic layer deposition of IrAl on itself. The slab was cut from the crystal at rev-vdW-DF2's lattice (a = 3.006 Å), and is 6.5 Å thick, with its lowest 50% of atoms held and Al and Ir outermost. In rev-vdW-DF2 it had the lowest surface energy, by only 1 to 3%, of 8 endings of 5 low-index faces that aren't polar, each in its smallest cell, at chemical potentials midway between those of the film's equilibria with its two neighbouring solids. In rev-vdW-DF2's tests of this slab with Cl, CO and an adatom, a finer k-mesh than the energies' moved an energy of adsorption by up to 0.04 eV (2.2%), a wider cell (where the site was the same) by 0.02 eV (1.0%), and more held layers by 0.08 eV (4.1%), where the percentages are of those energies' mean size.", "method": "Plane-wave PAW DFT. rev-vdW-DF2 made the structures and vibrations, from starts that learned potentials proposed, and r²SCAN+rVV10, optB88-vdW and RPBE are single points on those structures. optB88-vdW is close kin to rev-vdW-DF2, so their agreement shows little, and RPBE has no dispersion, so it binds large fragments too weakly. A star marks what is adsorbed. Each fragment is alone in its cell on a clean face, where a film that grows is crowded and rough. Energies are electronic, with no zero-point energy unless they say so. The slab is Al32Ir32, with its lowest 32 atoms held, in a cell of 1.02 nm² by 25 Å, with a dipole correction. Its k-mesh is 2×2 shifted for structures and 3×3 for energies, which are extrapolated from a Gaussian smearing of 0.2 eV. Each energy had a search for lower electronic states. rev-vdW-DF2's also tested for a magnet, and the other methods have spin only where it found one. Free molecules and solids were relaxed in rev-vdW-DF2 too, in cells and meshes of their own, and each method has one cutoff for them and the slab. Atoms count as bonded within 1.22 times the sum of their covalent radii plus 0.1 Å, and hollows of different stacking aren't told apart. Wavenumbers are with the slab held still, so by the reduced mass the stretch of a bond to one of its atoms is too low, by up to about half where that atom is much the lighter.", "search": "The learned potential PET-MAD relaxed 112 starts, which were made by docking it at random sites. It then tried 64 changes to the lowest. Another learned potential relaxed 144 more starts. DFT relaxed 3 of the proposed structures.", "known_errors": ["Against 9 binding energies of H, O and small molecules on Ru, Rh and Ir, derived from measurements, the mean absolute error was 0.33 eV (29% of the mean size) in rev-vdW-DF2, 0.49 (43%) in r²SCAN+rVV10, 0.33 (29%) in optB88-vdW and 0.29 (25%) in RPBE. In rev-vdW-DF2, all of them were too strong. RPBE's error is mostly that of NH₃ and two alkanes, which it binds too weakly or not at all. In rev-vdW-DF2, 7 differences between them of over 0.2 eV (0.61 on average) were 25% off, and 100% had the right sign. So rev-vdW-DF2 missed our pass mark (0.2 eV and 25%, with differences under 50% off and 85% right in sign). Trends between faces are barely tested. No measured case had a halogen, a precursor or a large ligand, or was on Mo or a compound.", "A random 75 early fragments were searched again, about three times as hard and from another seed. In rev-vdW-DF2 that found a state over 0.1 eV lower (3% of a mean formation energy) in 6 of them, by at most 0.8 eV. The larger ones among them had had about 50 to 65 starts on PET-MAD, where later ones have 112."], "first_starts_that_became_something_else_on_PET-MAD": {"cyclo[CH2CHN(CH3)]*": 3}, "formation_energy_eV": {"reaction": "3 CH4(g) + NH3(g) → CH3N(CH)CH2* + 4.5 H2(g)", "rev-vdW-DF2": 2.38, "r²SCAN+rVV10": 2.65, "optB88-vdW": 2.42, "RPBE": 3.64, "range": "1.26 eV, 45% of their mean size (0.27 eV without RPBE)", "signs": "agree"}, "in_rev-vdW-DF2": {"bonded": "C to 1 Ir (×2)", "bonds_to_the_slab_Å": {"C1–Ir(s)": [1.98], "C4–Ir(s)": [2.14]}, "own_bonds_Å": {"C1–N3": 1.32, "N3–C4": 1.48, "N3–C7": 1.47}, "bader_charge_e": -0.12, "bader_charges_e": {"C1": 0.4, "N3": -1.12, "C4": 0.14, "C7": 0.33}, "work_function_eV": {"clean": 5.22, "with_it": 4.02}, "d_band_centre_of_the_bonded_atoms_when_clean_eV": -1.69, "largest_move_of_a_slab_atom_Å": 0.17, "wavenumbers_cm-1": "44 99 136 144 213 313 339 354 625 682 725 849 889 1041 1094 1109 1160 1198 1331 1378 1398 1426 1442 1526 2915 2939 2942 2984 3000 3047", "poses_and_their_eV_above_it_on_the_structures_mesh": [["C to 1 Ir (×2)", 0.0], ["C to 1 Al and 1 Ir; C to 1 Ir", 0.58]], "structure_Å": "C1 0.00 0.00 1.89; H2 0.52 0.72 2.54; N3 -0.64 -0.91 2.60; C4 -1.44 -2.03 2.04; H5 -1.02 -2.95 2.49; H6 -2.45 -1.92 2.48; C7 -0.61 -0.89 4.06; H8 -0.18 -1.82 4.44; H9 -1.64 -0.79 4.45; H10 -0.01 -0.04 4.41; Ir(s) 0.14 0.20 -0.08; Ir(s) -1.56 -2.19 -0.08"}, "run_times": ["a search for a fragment's poses with the learned potential PET-MAD (74 atoms): 350 s on 16 vCPUs (Intel Xeon).", "relaxations with a learned potential, and not DFT (74 atoms): 19 s on one shared H100.", "rev-vdW-DF2 relaxation of a slab, 4 runs (64 to 74 atoms): 18 to 146 s each on 16 vCPUs (AMD EPYC, Intel Xeon).", "rev-vdW-DF2 single point on a slab, with a search for lower electronic states, 3 runs (64 to 74 atoms): 13 to 285 s each on 16 vCPUs (AMD EPYC).", "r²SCAN+rVV10 single point on a slab, with a search for lower electronic states, 2 runs (64 to 74 atoms): 79 to 144 s each on 16 vCPUs (AMD EPYC).", "optB88-vdW single point on a slab, with a search for lower electronic states, 2 runs (64 to 74 atoms): 30 to 138 s each on 16 vCPUs (AMD EPYC, Intel Xeon).", "RPBE single point on a slab, with a search for lower electronic states, 2 runs (64 to 74 atoms): 19 to 24 s each on 16 vCPUs (AMD EPYC).", "rev-vdW-DF2 force constants of an adsorbate by finite differences in the DFT code, 2 runs (74 atoms): 422 to 940 s each on 16 vCPUs (AMD EPYC, Intel Xeon)."]}